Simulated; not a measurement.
{"formula": "Pb2(SO4)F2", "space_group": "C2/c", "property": "dielectric response", "method": {"name": "r²SCAN perturbation theory, at 0 K", "program": "dft", "known_error": "In our tests of r²SCAN on salts of Pb or Bi, without spin–orbit coupling, the static permittivity was typically 17% from the measured one and up to 68% (12 crystals), and no electronic permittivity under 10 was compared with a measurement."}, "notes": ["The indices and the reflectance, at normal incidence, hold well below the gap and above the vibrations, and the polarisability is by Clausius and Mossotti's relation. A single permittivity is a mean over directions, and the single index and the reflectance follow from the mean electronic permittivity. The principal indices are listed lowest first, and the birefringence is their spread.", "Tensors have x along a and y in the plane of a and b, and a Born tensor is that of the atom at its site's listed position, with a row for each direction of the field. An element's sites are numbered in the structure's order.", "The listed frequencies are harmonic, at Γ and transverse, with each degenerate set given once. Stability away from Γ wasn't calculated.", "The remaining notes are on the crystal's structure and ground state.", "The gap in r²SCAN is typically 20 to 30% too narrow, by our tests.", "With spin–orbit coupling a gap in r²SCAN is usually too narrow, so it needn't be nearer the real one than the gap without."], "structure": {"cell": {"a": 14.317, "b": 4.434, "c": 8.643, "beta": 107.91}, "sites": [["Pb", "8f", 0.155, -0.0118, 0.0765], ["S", "4e", 0, 0.5463, 0.25], ["O", "8f", -0.0054, 0.2562, 0.6077], ["O", "8f", 0.0899, 0.3609, 0.2874], ["F", "8f", 0.2471, 0.4677, 0.1209]], "relaxed_in": "r²SCAN", "starting_structure": "a measured one from the Crystallography Open Database"}, "values": {"static_permittivity": 28.8, "electronic_permittivity": 3.52, "ionic_permittivity": 25.3, "refractive_index": 1.88, "principal_refractive_indices": [1.874, 1.874, 1.882], "birefringence": 0.008, "reflectance_below_the_gap": 0.093, "electronic_polarisability_Å3_per_formula_unit": 14.2, "static_permittivity_tensor": [[23.5, 0, -7.0], [0, 26.3, 0], [-7.0, 0, 36.6]], "electronic_permittivity_tensor": [[3.53, 0, 0.01], [0, 3.51, 0], [0.01, 0, 3.52]], "born_charges_e": [{"site": "Pb", "mean": 3.39, "tensor": [[3.49, 0.07, 0.05], [0.02, 3.31, 0.18], [0.06, -0.02, 3.38]]}, {"site": "S", "mean": 4.1, "tensor": [[3.51, 0, -0.18], [0, 4.59, 0], [-0.25, 0, 4.21]]}, {"site": "O1", "mean": -1.94, "tensor": [[-1.69, 0.25, 0.09], [0.26, -1.88, -1.07], [0.1, -1.12, -2.27]]}, {"site": "O2", "mean": -1.81, "tensor": [[-2.03, 0.88, -0.15], [0.92, -1.9, 0.3], [-0.13, 0.25, -1.49]]}, {"site": "F", "mean": -1.69, "tensor": [[-1.53, -0.19, 0.11], [-0.16, -1.82, -0.08], [0.09, 0.02, -1.72]]}], "infrared_active_frequencies_cm-1": [40, 43, 83, 83, 93, 103, 115, 148, 159, 162, 176, 186, 203, 239, 273, 431, 482, 576, 599, 621, 972, 1014, 1057, 1130], "permittivity_that_each_adds": [4.8, 0.95, 4.72, 5.79, 2.15, 2.82, 0.43, 0.35, 0.89, 0.51, 0.13, 0.61, 0.36, 0.06, 0.15, 0.0, 0.0, 0.03, 0.04, 0.03, 0.01, 0.17, 0.17, 0.1], "other_optical_frequencies_cm-1": [46, 56, 58, 59, 87, 99, 101, 106, 117, 128, 142, 167, 190, 207, 214, 221, 239, 266, 446, 462, 578, 614, 615, 972, 1056, 1082, 1113], "highest_polar_longitudinal_frequency_cm-1": 1179}, "measured": ["Measured: refractive index 1.873 (grandreefite, single crystal, at 589 nm, middle principal value).", "Measured: refractive index 1.897 (grandreefite, single crystal, at 589 nm, greatest principal value)."], "ground_state": {"method": "r²SCAN", "program": "dft", "energy_above_hull_meV_per_atom": 0, "magnetic_order": "none"}, "notes_on_the_results": {"notes": ["Of the 25.3 that the ions add to the mean permittivity, 5.79 comes from the vibration at 83 cm⁻¹ (kinetic energy 42% O, 36% Pb and 17% S), 4.80 from that at 40 cm⁻¹ (84% Pb and 10% O) and 4.72 from that at 83 cm⁻¹ (48% O, 32% Pb and 18% S). The polar vibrations' mean frequency, weighted by what each adds and taken over inverse squares, is 66 cm⁻¹.", "The lowest optical vibration's kinetic energy is 84% Pb and 10% O, and the highest one's 54% O and 46% S.", "The structure's symmetry forbids piezoelectricity."]}, "run_times": {"this_property": ["r²SCAN DFPT Γ-point phonons, permittivity and Born charges with their ground state (18 atoms, 36 k-points, further k-points of its own for the field's response): 27 s on 16 vCPUs (AMD EPYC)."]}}